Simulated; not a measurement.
{"material": "MoN on c-BN(110)", "family": "contacts to nitride semiconductors", "design": {"semiconductor": "c-BN", "face": "(110)", "contact": "MoN"}, "name": "MoN on c-BN(110)", "semiconductor": "c-BN", "semiconductor_face": "(110)", "contact": "MoN", "contact_structure": "rock salt", "contact_space_group": "Fm-3m", "spin": "none, so any magnetic order is left out", "terminating_element": null, "segregated_element": null, "method": "Periodic cells of alternating semiconductor and contact, each with two interfaces and its own orientation of the contact, which takes the strain. The learned potential PET-MAD chose each cell's endings and arrangement. Our DFT code then relaxed all but the semiconductor's middle in r²SCAN (PAW, 480 eV). A barrier joins r²SCAN's Fermi level to the bulk's HSE06 band edges through the electrostatic potential in that middle, with spin–orbit coupling in the valence edge. It and the interface energy are means of the cell's two interfaces. The interface energy is against the bulk semiconductor and a bulk supercell of the strained contact that is free to distort, at the chemical potentials given, which are in the middle of any range that is left free, and against the pure element for any added atoms. That supercell has the area in which the cell was searched, and is at least 8 Å thick. The interface energy with no reservoir has each cell at the potentials that favour it least, of those that the two crystals allow. A relaxation has settled once its forces are under 0.12 eV/Å and the next step promises under 0.03 eV, or once they are under 0.35 eV/Å and two steps have gained under 0.03 eV.", "check_against_measurements": {"summary": "This method failed its comparison with measurements on such contacts. Against published electron barriers of 13 contacts on GaN and AlN, it was 1.16 eV off (root mean square), though studies of n-type and p-type layers differ by more than that among themselves. Within one study, the difference between two contacts was 1.00 eV off, which is worse than the 0.42 eV of predicting none. AlGaN₂, BN, most compounds and interface energies are unchecked. That comparison came before the search was made to favour stoichiometric faces, and a rerun of most of its cases was still worse than predicting none. The calculated gaps of GaN and AlN are 3.15 and 5.61 eV, against a measured 3.43 (Liu et al., MRS Proceedings) and 6.02 (Physical Review B 82, 075208, 2010). So these values are this method's, and aren't known to be a real contact's.", "properties": {}}, "notes": ["every interface is clean and at 0 K; the search lets the outer 3 to 4 Å of each crystal mix, which for a reactive metal can take up most or all of the contact, as that may be only 11 Å thick", "the search is short and can miss the lowest arrangement, and the barriers have no image lowering or band bending", "the k-mesh is shifted to leave out the zone's centre, so states at a band's very edge aren't sampled; a negative barrier means that the Fermi level lies in the band, and its size is rough", "VASP supplied the band edges' small steps from the k-mesh to the true extrema, and the spin–orbit shift"], "electron_barrier_eV": 4.54, "hole_barrier_eV": 1.25, "hse06_band_gap_eV": 5.78, "interface_energy_J_per_m2": 2.22, "interface_energy_with_no_reservoir_J_per_m2": 2.3, "values_are": "means over the cells", "cells_without_a_result": 0, "barrier_standard_error_eV": 0.19, "barrier_standard_error_is": "from the 0.27 eV by which such a contact's cells usually scatter", "chemical_potentials_against_the_elements_eV": {"B": -2.56, "N": -0.08, "Mo": -0.08}, "cells": [{"contact_face": "(111)", "contact_strains_percent": [-3.5, -5.5], "area_angstrom2": 36.9, "formula": "B55Mo26N85", "electron_barrier_eV": 4.61, "hole_barrier_eV": 1.18, "interface_energy_J_per_m2": 2.26, "rough_electron_barriers_at_the_semiconductors_upper_and_lower_faces_from_the_field_in_its_middle_eV": [4.9, 4.32], "k_mesh": [6, 4, 1], "largest_force_eV_per_angstrom": 0.252, "relaxation_settled": true, "thickest_mixed_layer_angstrom": 0.0, "contact_atoms": 55, "contact_atoms_over_3.6_angstrom_from_the_semiconductors": 36, "structure_from_the_learned_potential": {"lattice_angstrom": [[-5.11, 0.0, 0.0], [-2.555, -7.227, 0.0], [1.79, 3.098, 33.57]], "species": ["N", "N", "N", "N", "N", "Mo", "Mo", "Mo", "Mo", "N", "N", "N", "N", "Mo", "N", "B", "Mo", "B", "N", "N", "N", "N", "B", "N", "B", "B", "N", "B", "B", "N", "N", "B", "B", "B", "N", "N", "N", "N", "B", "N", "N", "N", "N", "B", "B", "B", "B", "N", "N", "N", "N", "B", "B", "B", "B", "N", "N", "N", "N", "B", "B", "B", "B", "N", "N", "N", "N", "B", "B", "B", "B", "N", "N", "N", "N", "B", "B", "B", "B", "N", "N", "N", "N", "B", "B", "B", "B", "N", "N", "N", "N", "B", "B", "B", "B", "N", "N", "N", "B", "N", "B", "B", "B", "N", "N", "B", "B", "B", "B", "N", "N", "N", "N", "B", "B", "N", "N", "B", "B", "N", "N", "B", "B", "B", "B", "N", "N", "N", "N", "N", "N", "Mo", "Mo", "Mo", "Mo", "Mo", "N", "N", "N", "N", "N", "Mo", "Mo", "Mo", "Mo", "Mo", "N", "N", "N", "N", "N", "Mo", "Mo", "Mo", "Mo", "Mo", "N", "N", "N", "N", "N", "Mo", "Mo", "Mo", "Mo", "Mo"], "cartesian_positions_angstrom": [[-4.695, -5.815, -12.067], [-2.015, -4.104, -11.938], [-4.494, -2.772, -11.668], [-2.096, -1.445, -11.881], [-4.564, -0.125, -11.751], [-2.92, -5.647, -10.802], [-5.286, -7.178, -10.527], [-5.582, -1.521, -10.294], [-2.701, -2.656, -10.207], [-6.302, -5.628, -9.678], [-3.658, -6.992, -9.416], [-3.649, -4.29, -9.413], [-3.815, -1.295, -9.153], [-5.49, -4.114, -9.016], [-1.308, -2.385, -8.584], [-3.819, -0.944, -7.723], [-3.707, -5.919, -7.678], [-1.3, -1.607, -7.196], [-2.523, -0.632, -7.083], [-5.134, -0.645, -7.083], [-5.188, -4.584, -7.068], [-2.514, -4.594, -6.975], [-6.41, -5.272, -6.71], [-1.288, -2.64, -5.852], [-2.597, -3.54, -5.823], [-5.089, -3.532, -5.801], [-3.84, -2.744, -5.753], [-5.104, -7.219, -5.701], [-7.658, -7.232, -5.694], [-6.38, -6.321, -5.672], [-3.827, -6.378, -5.648], [-3.831, -1.844, -4.517], [-1.285, -1.807, -4.497], [-3.834, -5.4, -4.472], [-2.564, -0.918, -4.466], [-5.125, -4.507, -4.469], [-2.552, -4.512, -4.464], [-5.105, -0.924, -4.462], [-6.391, -5.385, -4.414], [-6.387, -6.323, -3.194], [-3.832, -6.323, -3.194], [-3.832, -2.71, -3.194], [-1.278, -2.71, -3.194], [-5.11, -3.613, -3.194], [-2.555, -3.613, -3.194], [-2.555, 0.0, -3.194], [0.0, 0.0, -3.194], [-5.11, -4.517, -1.916], [-2.555, -4.517, -1.916], [-2.555, -0.903, -1.916], [-5.11, -0.903, -1.916], [-3.832, -1.807, -1.916], [-1.278, -1.807, -1.916], [-3.832, -5.42, -1.916], [-6.387, -5.42, -1.916], [-3.832, -2.71, -0.639], [-1.278, -2.71, -0.639], [-3.832, -6.323, -0.639], [-6.387, -6.323, -0.639], [-2.555, 0.0, -0.639], [0.0, 0.0, -0.639], [-2.555, -3.613, -0.639], [-5.11, -3.613, -0.639], [-2.555, -0.903, 0.639], [-5.11, -0.903, 0.639], [-2.555, -4.517, 0.639], [-5.11, -4.517, 0.639], [-3.832, -5.42, 0.639], [-6.387, -5.42, 0.639], [-1.278, -1.807, 0.639], [-3.832, -1.807, 0.639], [-3.832, -6.323, 1.916], [-6.387, -6.323, 1.916], [-1.278, -2.71, 1.916], [-3.832, -2.71, 1.916], [-2.555, -3.613, 1.916], [-5.11, -3.613, 1.916], [0.0, 0.0, 1.916], [-2.555, 0.0, 1.916], [-2.555, -4.517, 3.194], [-5.11, -4.517, 3.194], [-5.11, -0.903, 3.194], [-2.555, -0.903, 3.194], [-1.278, -1.807, 3.194], [-3.832, -1.807, 3.194], [-6.387, -5.42, 3.194], [-3.832, -5.42, 3.194], [-3.835, -2.701, 4.456], [-1.275, -2.702, 4.464], [-3.833, -6.315, 4.47], [-6.388, -6.314, 4.471], [-5.11, -7.222, 4.477], [-2.556, -3.607, 4.472], [-5.106, -3.611, 4.469], [-2.554, -7.22, 4.474], [-5.111, -4.512, 5.746], [-2.556, -0.901, 5.743], [-5.11, -0.892, 5.746], [-3.833, -1.801, 5.733], [-2.558, -4.514, 5.742], [-1.274, -1.798, 5.743], [-6.39, -5.408, 5.758], [-3.831, -5.41, 5.756], [-3.834, -2.707, 6.98], [-1.275, -2.702, 7.007], [-5.106, -3.615, 7.023], [-2.556, -3.616, 7.013], [-2.553, -7.207, 7.027], [-5.112, -7.207, 7.021], [-6.391, -6.309, 7.031], [-3.833, -6.311, 7.029], [-2.561, -0.871, 8.274], [-5.106, -0.874, 8.277], [-1.278, -1.748, 8.277], [-3.83, -1.778, 8.285], [-2.558, -4.532, 8.304], [-5.108, -4.526, 8.306], [-6.381, -5.408, 8.374], [-3.838, -5.413, 8.381], [-3.823, -2.706, 9.418], [-1.278, -2.7, 9.428], [-2.579, -3.516, 9.492], [-5.076, -3.497, 9.486], [-2.555, -7.183, 9.577], [-5.116, -7.193, 9.57], [-3.839, -6.366, 9.61], [-6.385, -6.317, 9.652], [-5.188, -0.806, 10.888], [-2.504, -0.841, 10.869], [-2.469, -4.072, 10.931], [-5.173, -4.01, 10.946], [-1.28, -2.34, 11.485], [-6.329, -5.298, 11.896], [-3.901, -6.918, 12.049], [-3.85, -1.163, 12.23], [-3.813, -4.129, 12.311], [-7.12, -6.974, 13.64], [-4.541, -5.572, 13.67], [-1.97, -1.181, 13.598], [-4.489, -2.656, 13.654], [-1.968, -4.131, 13.683], [-3.619, -4.12, 15.008], [-1.131, -2.66, 14.871], [-3.64, -1.192, 14.968], [-3.663, -7.018, 14.951], [-6.266, -5.553, 14.962], [-4.557, -2.638, 16.222], [-1.943, -1.26, 16.249], [-7.076, -6.984, 16.35], [-4.58, -5.566, 16.313], [-1.939, -4.094, 16.355], [-3.004, -5.525, 17.749], [-5.171, -4.006, 17.697], [-2.938, -2.584, 17.738], [-5.27, -1.343, 17.766], [-5.168, -7.083, 17.748], [-3.638, -4.051, 19.188], [-1.231, -2.684, 19.008], [-3.699, -1.197, 19.146], [-3.536, -7.07, 19.135], [-6.223, -5.546, 18.817], [-6.849, -6.852, 20.483], [-4.633, -5.649, 20.351], [-1.776, -4.177, 20.395], [-4.768, -2.644, 20.522], [-2.0, -1.104, 20.617]]}, "structure_relaxed_in_r2scan": {"lattice_angstrom": [[-5.11, 0.0, 0.0], [-2.555, -7.227, 0.0], [1.84, 2.974, 33.617]], "species": ["N", "N", "N", "N", "N", "Mo", "Mo", "Mo", "Mo", "N", "N", "N", "N", "Mo", "N", "B", "Mo", "B", "N", "N", "N", "N", "B", "N", "B", "B", "N", "B", "B", "N", "N", "B", "B", "B", "N", "N", "N", "N", "B", "N", "N", "N", "N", "B", "B", "B", "B", "N", "N", "N", "N", "B", "B", "B", "B", "N", "N", "N", "N", "B", "B", "B", "B", "N", "N", "N", "N", "B", "B", "B", "B", "N", "N", "N", "N", "B", "B", "B", "B", "N", "N", "N", "N", "B", "B", "B", "B", "N", "N", "N", "N", "B", "B", "B", "B", "N", "N", "N", "B", "N", "B", "B", "B", "N", "N", "B", "B", "B", "B", "N", "N", "N", "N", "B", "B", "N", "N", "B", "B", "N", "N", "B", "B", "B", "B", "N", "N", "N", "N", "N", "N", "Mo", "Mo", "Mo", "Mo", "Mo", "N", "N", "N", "N", "N", "Mo", "Mo", "Mo", "Mo", "Mo", "N", "N", "N", "N", "N", "Mo", "Mo", "Mo", "Mo", "Mo", "N", "N", "N", "N", "N", "Mo", "Mo", "Mo", "Mo", "Mo"], "cartesian_positions_angstrom": [[-4.688, -5.855, -12.028], [-2.038, -4.099, -11.932], [-4.537, -2.758, -11.657], [-2.094, -1.465, -11.847], [-4.569, -0.144, -11.744], [-2.935, -5.652, -10.814], [-5.299, -7.237, -10.466], [-5.612, -1.516, -10.26], [-2.714, -2.628, -10.181], [-6.356, -5.606, -9.648], [-3.669, -7.002, -9.362], [-3.729, -4.291, -9.487], [-3.808, -1.291, -9.113], [-5.543, -4.086, -9.04], [-1.317, -2.394, -8.543], [-3.826, -0.954, -7.69], [-3.741, -5.926, -7.685], [-1.305, -1.623, -7.188], [-2.518, -0.643, -7.075], [-5.144, -0.642, -7.072], [-5.182, -4.606, -7.078], [-2.496, -4.65, -7.024], [-6.387, -5.3, -6.7], [-1.279, -2.666, -5.862], [-2.588, -3.556, -5.794], [-5.082, -3.544, -5.779], [-3.835, -2.756, -5.773], [-5.103, -7.226, -5.693], [-7.663, -7.224, -5.684], [-6.376, -6.329, -5.673], [-3.836, -6.372, -5.644], [-3.834, -1.84, -4.511], [-1.284, -1.811, -4.496], [-3.834, -5.394, -4.474], [-2.565, -0.929, -4.469], [-5.124, -4.502, -4.478], [-2.55, -4.501, -4.472], [-5.106, -0.93, -4.469], [-6.392, -5.387, -4.415], [-6.387, -6.323, -3.194], [-3.832, -6.323, -3.194], [-3.832, -2.71, -3.194], [-1.278, -2.71, -3.194], [-5.11, -3.613, -3.194], [-2.555, -3.613, -3.194], [-2.555, 0.0, -3.194], [0.0, 0.0, -3.194], [-5.11, -4.517, -1.916], [-2.555, -4.517, -1.916], [-2.555, -0.903, -1.916], [-5.11, -0.903, -1.916], [-3.832, -1.807, -1.916], [-1.278, -1.807, -1.916], [-3.832, -5.42, -1.916], [-6.387, -5.42, -1.916], [-3.832, -2.71, -0.639], [-1.278, -2.71, -0.639], [-3.832, -6.323, -0.639], [-6.387, -6.323, -0.639], [-2.555, 0.0, -0.639], [0.0, 0.0, -0.639], [-2.555, -3.613, -0.639], [-5.11, -3.613, -0.639], [-2.555, -0.903, 0.639], [-5.11, -0.903, 0.639], [-2.555, -4.517, 0.639], [-5.11, -4.517, 0.639], [-3.832, -5.42, 0.639], [-6.387, -5.42, 0.639], [-1.278, -1.807, 0.639], [-3.832, -1.807, 0.639], [-3.832, -6.323, 1.916], [-6.387, -6.323, 1.916], [-1.278, -2.71, 1.916], [-3.832, -2.71, 1.916], [-2.555, -3.613, 1.916], [-5.11, -3.613, 1.916], [0.0, 0.0, 1.916], [-2.555, 0.0, 1.916], [-2.555, -4.517, 3.194], [-5.11, -4.517, 3.194], [-5.11, -0.903, 3.194], [-2.555, -0.903, 3.194], [-1.278, -1.807, 3.194], [-3.832, -1.807, 3.194], [-6.387, -5.42, 3.194], [-3.832, -5.42, 3.194], [-3.835, -2.705, 4.467], [-1.277, -2.711, 4.466], [-3.831, -6.315, 4.476], [-6.386, -6.322, 4.472], [-5.107, -7.221, 4.469], [-2.559, -3.61, 4.468], [-5.109, -3.613, 4.47], [-2.556, -7.221, 4.47], [-5.114, -4.519, 5.746], [-2.556, -0.9, 5.735], [-5.114, -0.896, 5.739], [-3.837, -1.8, 5.742], [-2.553, -4.517, 5.742], [-1.278, -1.804, 5.74], [-6.389, -5.421, 5.759], [-3.833, -5.414, 5.761], [-3.84, -2.717, 6.996], [-1.283, -2.71, 7.008], [-5.115, -3.618, 7.017], [-2.562, -3.617, 7.014], [-2.554, -7.216, 7.026], [-5.108, -7.221, 7.018], [-6.384, -6.325, 7.036], [-3.832, -6.32, 7.037], [-2.563, -0.891, 8.278], [-5.104, -0.887, 8.29], [-1.277, -1.76, 8.268], [-3.834, -1.787, 8.284], [-2.561, -4.538, 8.31], [-5.107, -4.533, 8.32], [-6.386, -5.42, 8.354], [-3.838, -5.42, 8.364], [-3.829, -2.71, 9.461], [-1.278, -2.708, 9.439], [-2.574, -3.536, 9.488], [-5.09, -3.524, 9.499], [-2.554, -7.197, 9.572], [-5.112, -7.212, 9.548], [-3.838, -6.38, 9.609], [-6.379, -6.34, 9.638], [-5.182, -0.79, 10.889], [-2.489, -0.866, 10.837], [-2.49, -4.153, 10.894], [-5.192, -4.08, 10.933], [-1.287, -2.34, 11.468], [-6.395, -5.4, 11.822], [-3.937, -6.927, 12.056], [-3.85, -1.343, 12.154], [-3.829, -4.309, 12.264], [-7.111, -7.11, 13.602], [-4.508, -5.677, 13.736], [-1.982, -1.303, 13.598], [-4.488, -2.847, 13.657], [-1.955, -4.276, 13.702], [-3.629, -4.242, 15.004], [-1.123, -2.802, 14.9], [-3.666, -1.335, 14.912], [-3.66, -7.138, 14.933], [-6.24, -5.692, 14.987], [-4.535, -2.772, 16.207], [-2.002, -1.344, 16.197], [-7.109, -7.144, 16.259], [-4.52, -5.688, 16.308], [-1.94, -4.229, 16.323], [-3.015, -5.695, 17.795], [-5.093, -4.093, 17.757], [-2.782, -2.697, 17.842], [-5.202, -1.39, 17.828], [-5.146, -7.304, 17.807], [-3.577, -4.203, 19.204], [-1.09, -2.786, 19.114], [-3.655, -1.338, 19.205], [-3.554, -7.241, 19.195], [-6.162, -5.685, 18.88], [-6.784, -6.972, 20.543], [-4.591, -5.801, 20.426], [-1.724, -4.316, 20.463], [-4.73, -2.806, 20.672], [-1.983, -1.234, 20.701]]}}, {"contact_face": "(111)", "contact_strains_percent": [1.3, -3.5], "area_angstrom2": 55.4, "formula": "B84Mo35N125", "electron_barrier_eV": 4.47, "hole_barrier_eV": 1.32, "interface_energy_J_per_m2": 2.18, "rough_electron_barriers_at_the_semiconductors_upper_and_lower_faces_from_the_field_in_its_middle_eV": [4.69, 4.24], "k_mesh": [6, 4, 1], "largest_force_eV_per_angstrom": 0.204, "relaxation_settled": true, "thickest_mixed_layer_angstrom": 0.0, "contact_atoms": 76, "contact_atoms_over_3.6_angstrom_from_the_semiconductors": 48, "structure_from_the_learned_potential": {"lattice_angstrom": [[-5.11, 0.0, 0.0], [-2.555, -10.84, 0.0], [-3.045, -2.794, 31.945]], "species": ["N", "N", "N", "N", "N", "N", "N", "Mo", "Mo", "Mo", "Mo", "Mo", "Mo", "Mo", "N", "N", "N", "N", "N", "N", "N", "B", "N", "N", "B", "B", "B", "N", "B", "B", "N", "N", "N", "B", "N", "B", "N", "N", "B", "N", "B", "B", "B", "N", "N", "B", "N", "B", "N", "B", "B", "N", "B", "B", "N", "N", "N", "B", "B", "N", "N", "N", "B", "N", "B", "B", "B", "N", "N", "N", "N", "N", "N", "N", "N", "B", "B", "B", "B", "B", "B", "N", "N", "N", "N", "N", "N", "B", "B", "B", "B", "B", "B", "N", "N", "N", "N", "N", "N", "B", "B", "B", "B", "B", "B", "N", "N", "N", "N", "N", "N", "B", "B", "B", "B", "B", "B", "N", "N", "N", "N", "N", "N", "B", "B", "B", "B", "B", "B", "N", "N", "N", "N", "N", "N", "B", "B", "B", "B", "B", "B", "N", "N", "B", "N", "B", "B", "N", "B", "N", "N", "B", "B", "N", "N", "N", "N", "B", "B", "B", "B", "N", "B", "N", "B", "N", "N", "B", "B", "B", "N", "N", "B", "N", "N", "B", "B", "N", "N", "N", "B", "N", "B", "B", "B", "B", "B", "N", "N", "N", "N", "N", "N", "N", "N", "Mo", "Mo", "Mo", "Mo", "Mo", "Mo", "Mo", "N", "N", "N", "N", "N", "N", "N", "Mo", "Mo", "Mo", "Mo", "Mo", "Mo", "Mo", "N", "N", "N", "N", "N", "N", "N", "Mo", "Mo", "Mo", "Mo", "Mo", "Mo", "Mo", "N", "N", "N", "N", "N", "N", "N", "Mo", "Mo", "Mo", "Mo", "Mo", "Mo", "Mo"], "cartesian_positions_angstrom": [[-5.488, -4.47, -12.413], [-5.524, -7.87, -12.31], [-5.671, -10.833, -12.312], [-0.541, -1.561, -12.117], [-3.092, -2.925, -12.398], [-2.985, -9.341, -12.063], [-2.322, -6.038, -11.673], [-3.968, -7.254, -11.091], [-3.759, -4.528, -11.124], [-3.82, -1.208, -10.924], [-6.366, -9.127, -10.768], [-6.034, -5.275, -10.282], [-1.364, -2.066, -10.25], [-3.844, -9.752, -10.12], [-5.093, -3.584, -9.896], [-2.395, -3.912, -9.771], [-2.608, -8.09, -9.719], [-4.179, -5.879, -9.651], [-5.18, -0.627, -9.612], [-2.519, -0.584, -9.611], [-5.066, -8.202, -9.61], [-2.534, -7.272, -8.389], [-6.389, -6.379, -8.389], [-3.875, -6.401, -8.345], [-5.051, -3.378, -8.334], [-5.164, -7.336, -8.301], [-2.546, -3.449, -8.297], [-6.391, -9.972, -8.212], [-5.14, -10.81, -8.197], [-7.625, -10.838, -8.196], [-1.257, -2.613, -8.181], [-3.789, -2.636, -8.17], [-3.812, -10.012, -8.113], [-1.275, -5.423, -7.123], [-5.109, -4.515, -7.11], [-3.843, -5.39, -7.089], [-2.55, -4.531, -7.094], [-2.554, -8.12, -7.047], [-6.399, -9.049, -7.024], [-5.123, -8.152, -7.006], [-3.822, -9.026, -6.993], [-3.812, -1.788, -6.976], [-1.262, -1.757, -6.972], [-2.546, -0.888, -6.945], [-5.09, -0.901, -6.942], [-2.557, -7.209, -5.774], [-3.837, -6.306, -5.784], [-5.109, -3.611, -5.772], [-6.387, -6.313, -5.782], [-5.113, -7.214, -5.755], [-2.547, -3.621, -5.762], [-1.274, -2.713, -5.735], [-5.107, -10.813, -5.702], [-7.65, -10.82, -5.704], [-6.386, -9.918, -5.706], [-3.828, -2.729, -5.721], [-3.825, -9.917, -5.699], [-1.276, -5.42, -4.484], [-3.832, -5.41, -4.484], [-5.114, -4.514, -4.49], [-2.55, -4.517, -4.479], [-2.556, -8.11, -4.472], [-6.388, -9.014, -4.461], [-5.11, -8.115, -4.466], [-1.275, -1.81, -4.46], [-3.829, -9.016, -4.454], [-3.828, -1.814, -4.465], [-2.554, -0.901, -4.453], [-5.107, -0.902, -4.451], [-1.278, -2.71, -3.194], [-3.832, -9.936, -3.194], [-3.832, -2.71, -3.194], [-6.387, -9.936, -3.194], [-6.387, -6.323, -3.194], [-3.832, -6.323, -3.194], [0.0, 0.0, -3.194], [-2.555, -7.227, -3.194], [-2.555, 0.0, -3.194], [-5.11, -7.227, -3.194], [-5.11, -3.613, -3.194], [-2.555, -3.613, -3.194], [-5.11, -0.903, -1.916], [-2.555, -8.13, -1.916], [-2.555, -0.903, -1.916], [-5.11, -8.13, -1.916], [-5.11, -4.517, -1.916], [-2.555, -4.517, -1.916], [-6.387, -9.033, -1.916], [-1.278, -5.42, -1.916], [-3.832, -9.033, -1.916], [-3.832, -5.42, -1.916], [-3.832, -1.807, -1.916], [-1.278, -1.807, -1.916], [-6.387, -9.936, -0.639], [-6.387, -6.323, -0.639], [-3.832, -9.936, -0.639], [-3.832, -6.323, -0.639], [-3.832, -2.71, -0.639], [-1.278, -2.71, -0.639], [-5.11, -7.227, -0.639], [-5.11, -3.613, -0.639], [-2.555, -7.227, -0.639], [-2.555, -3.613, -0.639], [-2.555, 0.0, -0.639], [0.0, 0.0, -0.639], [-5.11, -8.13, 0.639], [-5.11, -4.517, 0.639], [-2.555, -8.13, 0.639], [-2.555, -4.517, 0.639], [-2.555, -0.903, 0.639], [-5.11, -0.903, 0.639], [-3.832, -5.42, 0.639], [-3.832, -1.807, 0.639], [-1.278, -5.42, 0.639], [-1.278, -1.807, 0.639], [-3.832, -9.033, 0.639], [-6.387, -9.033, 0.639], [-3.832, -6.323, 1.916], [-3.832, -2.71, 1.916], [-6.387, -6.323, 1.916], [-1.278, -2.71, 1.916], [-3.832, -9.936, 1.916], [-6.387, -9.936, 1.916], [-2.555, -3.613, 1.916], [-2.555, 0.0, 1.916], [-5.11, -3.613, 1.916], [0.0, 0.0, 1.916], [-2.555, -7.227, 1.916], [-5.11, -7.227, 1.916], [-2.555, -4.517, 3.194], [-2.555, -0.903, 3.194], [-5.11, -4.517, 3.194], [-5.11, -0.903, 3.194], [-2.555, -8.13, 3.194], [-5.11, -8.13, 3.194], [-1.278, -1.807, 3.194], [-3.832, -9.033, 3.194], [-3.832, -1.807, 3.194], [-6.387, -9.033, 3.194], [-1.278, -5.42, 3.194], [-3.832, -5.42, 3.194], [-6.392, -6.326, 4.453], [-3.84, -6.326, 4.455], [-2.559, -3.596, 4.458], [-1.275, -2.7, 4.464], [-5.114, -7.24, 4.468], [-2.561, -7.235, 4.453], [-6.389, -9.942, 4.473], [-5.106, -3.602, 4.472], [-3.835, -9.941, 4.475], [-3.837, -2.693, 4.47], [-2.555, -10.844, 4.488], [-5.112, -10.845, 4.49], [-2.566, -4.498, 5.71], [-5.111, -8.149, 5.719], [-5.11, -4.503, 5.727], [-2.561, -8.138, 5.72], [-1.276, -5.394, 5.712], [-3.843, -5.4, 5.709], [-6.385, -9.047, 5.753], [-3.838, -9.048, 5.753], [-5.109, -0.891, 5.785], [-1.27, -1.798, 5.764], [-2.549, -0.901, 5.782], [-3.831, -1.789, 5.768], [-3.843, -6.307, 6.951], [-6.38, -6.309, 6.954], [-2.557, -7.174, 6.962], [-5.104, -7.211, 6.993], [-2.555, -3.59, 7.007], [-1.27, -2.709, 7.018], [-3.834, -2.701, 7.035], [-5.108, -3.602, 7.047], [-3.824, -9.949, 7.06], [-6.376, -9.938, 7.078], [-7.652, -10.832, 7.137], [-5.096, -10.837, 7.139], [-2.563, -4.577, 8.138], [-2.554, -8.066, 8.146], [-5.094, -8.07, 8.195], [-6.366, -5.39, 8.199], [-5.11, -4.537, 8.258], [-3.863, -5.401, 8.216], [-3.844, -8.901, 8.236], [-6.35, -8.876, 8.253], [-1.255, -1.815, 8.318], [-3.823, -1.799, 8.349], [-2.538, -0.979, 8.372], [-5.093, -0.921, 8.408], [-1.316, -2.741, 9.564], [-6.491, -6.046, 9.584], [-3.782, -6.025, 9.629], [-3.752, -2.651, 9.663], [-6.426, -9.373, 9.697], [-3.717, -9.425, 9.679], [-2.544, -4.301, 10.171], [-2.558, -7.568, 10.181], [-7.566, -10.7, 10.581], [-2.425, -1.524, 10.705], [-5.112, -3.708, 10.645], [-5.191, -6.698, 10.858], [-5.045, -9.748, 11.019], [-0.676, -1.996, 11.937], [-3.467, -4.048, 12.152], [-3.44, -0.381, 12.266], [-3.307, -7.028, 12.166], [-5.774, -8.344, 12.3], [-5.913, -5.359, 12.213], [-3.357, -9.98, 12.452], [-1.675, -0.768, 13.535], [-6.804, -9.613, 13.455], [-4.046, -8.291, 13.558], [-1.667, -3.493, 12.893], [-3.936, -2.163, 13.004], [-6.747, -6.869, 13.41], [-4.217, -5.567, 13.434], [-5.301, -10.194, 14.81], [-2.735, -8.942, 15.12], [-5.354, -7.515, 15.039], [-2.798, -2.85, 14.64], [-4.991, -1.039, 14.593], [-2.513, -5.532, 14.735], [-5.287, -3.988, 14.501], [-6.147, -2.393, 15.713], [-3.251, -1.118, 15.77], [-3.589, -10.635, 16.0], [-5.795, -5.588, 15.674], [-3.591, -4.233, 15.921], [-6.112, -8.899, 16.429], [-3.456, -6.991, 15.762], [-1.864, -1.218, 17.4], [-6.932, -10.698, 17.256], [-4.289, -9.104, 17.38], [-1.732, -4.156, 17.052], [-4.447, -2.613, 17.006], [-7.046, -7.247, 17.289], [-4.535, -6.005, 17.279], [-5.072, -4.219, 18.417], [-2.817, -2.845, 18.48], [-5.045, -1.403, 18.605], [-5.302, -7.523, 18.549], [-2.784, -5.532, 18.36], [-5.336, -10.368, 18.696], [-2.59, -8.885, 18.493]]}, "structure_relaxed_in_r2scan": {"lattice_angstrom": [[-5.11, 0.0, 0.0], [-2.555, -10.84, 0.0], [-2.868, -2.733, 31.846]], "species": ["N", "N", "N", "N", "N", "N", "N", "Mo", "Mo", "Mo", "Mo", "Mo", "Mo", "Mo", "N", "N", "N", "N", "N", "N", "N", "B", "N", "N", "B", "B", "B", "N", "B", "B", "N", "N", "N", "B", "N", "B", "N", "N", "B", "N", "B", "B", "B", "N", "N", "B", "N", "B", "N", "B", "B", "N", "B", "B", "N", "N", "N", "B", "B", "N", "N", "N", "B", "N", "B", "B", "B", "N", "N", "N", "N", "N", "N", "N", "N", "B", "B", "B", "B", "B", "B", "N", "N", "N", "N", "N", "N", "B", "B", "B", "B", "B", "B", "N", "N", "N", "N", "N", "N", "B", "B", "B", "B", "B", "B", "N", "N", "N", "N", "N", "N", "B", "B", "B", "B", "B", "B", "N", "N", "N", "N", "N", "N", "B", "B", "B", "B", "B", "B", "N", "N", "N", "N", "N", "N", "B", "B", "B", "B", "B", "B", "N", "N", "B", "N", "B", "B", "N", "B", "N", "N", "B", "B", "N", "N", "N", "N", "B", "B", "B", "B", "N", "B", "N", "B", "N", "N", "B", "B", "B", "N", "N", "B", "N", "N", "B", "B", "N", "N", "N", "B", "N", "B", "B", "B", "B", "B", "N", "N", "N", "N", "N", "N", "N", "N", "Mo", "Mo", "Mo", "Mo", "Mo", "Mo", "Mo", "N", "N", "N", "N", "N", "N", "N", "Mo", "Mo", "Mo", "Mo", "Mo", "Mo", "Mo", "N", "N", "N", "N", "N", "N", "N", "Mo", "Mo", "Mo", "Mo", "Mo", "Mo", "Mo", "N", "N", "N", "N", "N", "N", "N", "Mo", "Mo", "Mo", "Mo", "Mo", "Mo", "Mo"], "cartesian_positions_angstrom": [[-5.458, -4.5, -12.41], [-5.535, -7.948, -12.258], [-5.701, -11.006, -12.196], [-0.573, -1.62, -12.009], [-3.069, -3.038, -12.378], [-2.959, -9.274, -11.986], [-2.25, -6.083, -11.714], [-3.968, -7.288, -11.072], [-3.742, -4.621, -11.096], [-3.885, -1.32, -10.788], [-6.369, -9.199, -10.642], [-5.995, -5.358, -10.266], [-1.477, -2.121, -10.242], [-3.846, -9.766, -10.121], [-5.104, -3.633, -9.945], [-2.381, -3.976, -9.755], [-2.59, -8.081, -9.701], [-4.127, -5.93, -9.633], [-5.232, -0.631, -9.588], [-2.538, -0.628, -9.585], [-5.069, -8.202, -9.578], [-2.528, -7.288, -8.365], [-6.372, -6.389, -8.38], [-3.859, -6.428, -8.32], [-5.063, -3.413, -8.337], [-5.149, -7.35, -8.28], [-2.552, -3.496, -8.296], [-6.403, -9.978, -8.242], [-5.143, -10.81, -8.192], [-7.651, -10.843, -8.185], [-1.258, -2.642, -8.197], [-3.797, -2.648, -8.222], [-3.821, -9.997, -8.124], [-1.27, -5.423, -7.107], [-5.1, -4.523, -7.122], [-3.834, -5.401, -7.076], [-2.549, -4.536, -7.09], [-2.554, -8.133, -7.039], [-6.399, -9.053, -7.025], [-5.119, -8.161, -7.0], [-3.827, -9.031, -6.983], [-3.818, -1.794, -6.992], [-1.269, -1.762, -6.98], [-2.552, -0.898, -6.964], [-5.092, -0.91, -6.953], [-2.546, -7.217, -5.767], [-3.83, -6.32, -5.786], [-5.103, -3.619, -5.77], [-6.38, -6.318, -5.784], [-5.112, -7.224, -5.751], [-2.548, -3.624, -5.759], [-1.271, -2.724, -5.742], [-5.107, -10.828, -5.712], [-7.656, -10.836, -5.707], [-6.388, -9.932, -5.718], [-3.823, -2.731, -5.734], [-3.825, -9.928, -5.704], [-1.274, -5.424, -4.486], [-3.829, -5.421, -4.483], [-5.108, -4.525, -4.489], [-2.549, -4.525, -4.484], [-2.554, -8.119, -4.474], [-6.387, -9.023, -4.464], [-5.108, -8.121, -4.467], [-1.275, -1.814, -4.462], [-3.829, -9.024, -4.456], [-3.829, -1.818, -4.463], [-2.553, -0.909, -4.459], [-5.106, -0.912, -4.455], [-1.278, -2.71, -3.194], [-3.832, -9.936, -3.194], [-3.832, -2.71, -3.194], [-6.387, -9.936, -3.194], [-6.387, -6.323, -3.194], [-3.832, -6.323, -3.194], [0.0, 0.0, -3.194], [-2.555, -7.227, -3.194], [-2.555, 0.0, -3.194], [-5.11, -7.227, -3.194], [-5.11, -3.613, -3.194], [-2.555, -3.613, -3.194], [-5.11, -0.903, -1.916], [-2.555, -8.13, -1.916], [-2.555, -0.903, -1.916], [-5.11, -8.13, -1.916], [-5.11, -4.517, -1.916], [-2.555, -4.517, -1.916], [-6.387, -9.033, -1.916], [-1.278, -5.42, -1.916], [-3.832, -9.033, -1.916], [-3.832, -5.42, -1.916], [-3.832, -1.807, -1.916], [-1.278, -1.807, -1.916], [-6.387, -9.936, -0.639], [-6.387, -6.323, -0.639], [-3.832, -9.936, -0.639], [-3.832, -6.323, -0.639], [-3.832, -2.71, -0.639], [-1.278, -2.71, -0.639], [-5.11, -7.227, -0.639], [-5.11, -3.613, -0.639], [-2.555, -7.227, -0.639], [-2.555, -3.613, -0.639], [-2.555, 0.0, -0.639], [0.0, 0.0, -0.639], [-5.11, -8.13, 0.639], [-5.11, -4.517, 0.639], [-2.555, -8.13, 0.639], [-2.555, -4.517, 0.639], [-2.555, -0.903, 0.639], [-5.11, -0.903, 0.639], [-3.832, -5.42, 0.639], [-3.832, -1.807, 0.639], [-1.278, -5.42, 0.639], [-1.278, -1.807, 0.639], [-3.832, -9.033, 0.639], [-6.387, -9.033, 0.639], [-3.832, -6.323, 1.916], [-3.832, -2.71, 1.916], [-6.387, -6.323, 1.916], [-1.278, -2.71, 1.916], [-3.832, -9.936, 1.916], [-6.387, -9.936, 1.916], [-2.555, -3.613, 1.916], [-2.555, 0.0, 1.916], [-5.11, -3.613, 1.916], [0.0, 0.0, 1.916], [-2.555, -7.227, 1.916], [-5.11, -7.227, 1.916], [-2.555, -4.517, 3.194], [-2.555, -0.903, 3.194], [-5.11, -4.517, 3.194], [-5.11, -0.903, 3.194], [-2.555, -8.13, 3.194], [-5.11, -8.13, 3.194], [-1.278, -1.807, 3.194], [-3.832, -9.033, 3.194], [-3.832, -1.807, 3.194], [-6.387, -9.033, 3.194], [-1.278, -5.42, 3.194], [-3.832, -5.42, 3.194], [-6.386, -6.326, 4.456], [-3.832, -6.324, 4.458], [-2.558, -3.598, 4.46], [-1.277, -2.695, 4.471], [-5.108, -7.231, 4.462], [-2.555, -7.231, 4.459], [-6.386, -9.94, 4.482], [-5.111, -3.599, 4.468], [-3.83, -9.942, 4.481], [-3.835, -2.695, 4.474], [-2.552, -10.841, 4.488], [-5.109, -10.841, 4.488], [-2.558, -4.502, 5.712], [-5.107, -8.144, 5.726], [-5.111, -4.507, 5.73], [-2.555, -8.139, 5.726], [-1.278, -5.405, 5.713], [-3.838, -5.405, 5.717], [-6.382, -9.043, 5.755], [-3.831, -9.045, 5.753], [-5.109, -0.896, 5.786], [-1.275, -1.796, 5.765], [-2.556, -0.902, 5.782], [-3.836, -1.795, 5.773], [-3.847, -6.32, 6.971], [-6.389, -6.322, 6.961], [-2.564, -7.191, 6.967], [-5.11, -7.216, 6.996], [-2.563, -3.59, 6.998], [-1.269, -2.716, 7.018], [-3.842, -2.714, 7.04], [-5.115, -3.607, 7.038], [-3.833, -9.954, 7.072], [-6.381, -9.947, 7.081], [-7.657, -10.835, 7.116], [-5.101, -10.845, 7.125], [-2.582, -4.569, 8.146], [-2.567, -8.084, 8.162], [-5.105, -8.076, 8.226], [-6.395, -5.414, 8.19], [-5.127, -4.558, 8.268], [-3.873, -5.409, 8.207], [-3.849, -8.923, 8.242], [-6.368, -8.892, 8.248], [-1.254, -1.837, 8.314], [-3.806, -1.823, 8.35], [-2.524, -0.998, 8.37], [-5.084, -0.949, 8.41], [-1.266, -2.779, 9.559], [-6.55, -6.1, 9.557], [-3.837, -6.035, 9.635], [-3.755, -2.67, 9.683], [-6.425, -9.446, 9.661], [-3.733, -9.478, 9.679], [-2.516, -4.352, 10.164], [-2.66, -7.559, 10.168], [-7.534, -10.739, 10.513], [-2.394, -1.647, 10.789], [-5.094, -3.817, 10.518], [-5.246, -6.828, 10.784], [-5.094, -9.921, 10.959], [-0.661, -2.118, 11.982], [-3.495, -4.149, 12.025], [-3.365, -0.535, 12.31], [-3.306, -7.074, 12.189], [-5.688, -8.438, 12.224], [-5.872, -5.484, 12.186], [-3.338, -10.143, 12.394], [-1.616, -0.927, 13.562], [-6.764, -9.742, 13.371], [-4.039, -8.454, 13.513], [-1.666, -3.647, 12.787], [-3.916, -2.306, 13.01], [-6.692, -7.01, 13.397], [-4.182, -5.624, 13.444], [-5.189, -10.266, 14.723], [-2.569, -9.0, 15.013], [-5.254, -7.567, 14.996], [-2.649, -2.813, 14.599], [-4.905, -1.12, 14.625], [-2.402, -5.573, 14.678], [-5.204, -3.996, 14.479], [-6.048, -2.424, 15.793], [-3.125, -1.146, 15.836], [-3.455, -10.677, 15.947], [-5.687, -5.65, 15.663], [-3.51, -4.273, 15.791], [-5.946, -8.951, 16.373], [-3.321, -7.125, 15.624], [-1.7, -1.204, 17.419], [-6.785, -10.69, 17.275], [-4.07, -9.033, 17.247], [-1.64, -4.151, 17.055], [-4.264, -2.646, 17.046], [-6.824, -7.222, 17.163], [-4.254, -5.967, 17.162], [-4.89, -4.268, 18.34], [-2.691, -2.854, 18.528], [-4.928, -1.461, 18.676], [-5.113, -7.522, 18.455], [-2.607, -5.535, 18.389], [-5.096, -10.261, 18.573], [-2.4, -8.852, 18.397]]}}], "notes_on_the_results": {"notes": ["at this strain the contact's ideal crystal is unstable, and distorts in the cell as it does in the bulk; the interface energy is rough, since a thin film needn't distort just as that bulk does, and each 0.03 eV an atom between them is worth about 0.3 J/m², or 15% of the interface energy", "the search could add or remove atoms at the chemical potentials given, as if from a reservoir, and the interface energy includes what that gained; had the two crystals been their only source, with pure elements left over, the same cells would give 2.30 J/m², or less if those elements reacted in turn", "the learned potential has this contact's own cell up to 44% from r²SCAN's, so its choice of cells is less sure"]}, "run_times": ["structure search with the learned potential PET-MAD, 6 runs (121 to 249 atoms): 790 to 1,456 s each on 16 vCPUs (AMD EPYC).", "r²SCAN relaxation in our DFT code, 2 runs (166 to 244 atoms): 354 to 1,503 s each on 16 vCPUs (AMD EPYC).", "r²SCAN single point in our DFT code (166 atoms): 457 s on 16 vCPUs (AMD EPYC).", "r²SCAN single point in our DFT code (244 atoms): 233 s on 16 vCPUs (AMD EPYC).", "relaxation of the strained bulk contact with the learned potential PET-MAD, 2 runs (2 atoms): 12 to 15 s each on 4 vCPUs (AMD EPYC).", "relaxations of a shaken bulk supercell with the learned potential PET-MAD, 2 runs (40 to 56 atoms): 44 to 77 s each on 16 vCPUs (AMD EPYC).", "r²SCAN relaxation of a bulk supercell of the contact in our DFT code, 2 runs (40 to 56 atoms): 83 to 298 s each on 16 vCPUs (AMD EPYC, Intel Xeon).", "r²SCAN single point of a bulk supercell of the contact in our DFT code, 4 runs (40 to 56 atoms): 23 to 116 s each on 16 vCPUs (AMD EPYC, Intel Xeon).", "r²SCAN single points of the bulk references in our DFT code (2 atoms): 6 s on 16 vCPUs (AMD EPYC)."]}